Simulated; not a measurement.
{"formula": "Ni2MnAl", "space_group": "P4/mmm", "property": "relaxed structure and formation energy", "method": {"name": "r²SCAN", "program": "dft", "known_error": "On magnetic metals in our tests, it missed measured formation enthalpies by 0.08 eV per atom and volumes by 2% on average. Its competing phases and elements may have used any of our builds. Put on one zero, their energies agreed within 0.13 meV per atom in nine of ten, but about one magnetic run in fifty ended in another state."}, "notes": ["A learned potential took the relaxation's first steps, and DFT finished it. No distortion of lower symmetry was looked for, except any that an order of spins or orbitals brings, so the crystal may be unstable against one.", "The hull is built from a list of measured and predicted phases of these elements, in the same method. Most of those were relaxed by a learned potential and then loosely by DFT, which in a few left the potential's cell as it was.", "In our tests the cohesive energies of 22 transition metals missed by 0.4 eV per atom on average, and a compound carries its elements' errors in proportion.", "The states at the Fermi level are averaged over about 0.1 eV.", "r²SCAN can give a metal moments that are too large, or that the real one lacks, and can choose the wrong order."], "caution": "Some of these results are doubtful; see the notes after them.", "values": {"formation_energy_eV_per_atom": -0.481, "energy_above_hull_meV_per_atom": 24, "cohesive_energy_eV_per_atom": 4.51, "band_gap_eV": 0.0, "states_at_fermi_level_per_eV_per_atom": 0.33, "unenhanced_sommerfeld_coefficient_mJ_per_K2_per_mol_of_atoms": 0.78, "density_g_per_cm3": 6.89, "volume_Å3_per_atom": 12.01, "magnetic_order": "ferromagnetic", "kind_of_order_is_decided_in_this_method": true, "net_moment_μB_per_formula_unit": 4.77, "dimensions_of_bonding": 3, "is_polar": false, "nearest_neighbours_Å": {"Ni–Al": 2.51, "Ni–Mn": 2.51}, "neighbours": {"Ni": "4 Mn at 2.51 Å, 4 Al at 2.51 Å and 4 Ni at 2.75 Å [cuboctahedron]", "Mn": "8 Ni at 2.51 Å and 4 Al at 2.75 Å [cuboctahedron]", "Al": "8 Ni at 2.51 Å and 4 Mn at 2.75 Å [cuboctahedron]"}, "shortest_distances_of_other_pairs_Å": {"Mn–Mn": 3.17, "Al–Al": 3.17}, "lowest_mixture_of_other_formulas": [{"formula": "MnNi3Al2", "space_group": "P-3m1", "share_of_atoms": 0.75, "formation_energy_eV_per_atom": -0.551, "structure_is_from": "Alexandria"}, {"formula": "MnNi", "space_group": "Pm-3m", "share_of_atoms": 0.25, "formation_energy_eV_per_atom": -0.292, "structure_is_from": "the Materials Project"}], "energy_above_that_mixture_meV_per_atom": 6}, "measured": ["Measured on Ni2MnAl (alloy, Pm-3m): formation enthalpy -128 kJ/mol (high-temperature direct reaction calorimetry)."], "structure": {"cell": {"a": 3.89, "c": 3.174}, "sites": [["Ni", "2e", 0, 0.5, 0.5], ["Mn", "1a", 0, 0, 0], ["Al", "1c", 0.5, 0.5, 0]], "relaxed_in": "r²SCAN", "before_relaxation": {"source": "a calculated one from the Open Quantum Materials Database", "space_group": "P4/mmm", "cell": {"a": 3.811, "c": 3.315}, "sites": [["Ni", "2e", 0, 0.5, 0.5], ["Mn", "1a", 0, 0, 0], ["Al", "1c", 0.5, 0.5, 0]]}}, "notes_on_the_results": {"notes": ["The formation energy is relative to ferromagnetic fcc Ni, antiferromagnetic δ-Mn (lower in r²SCAN than its usual form) and fcc Al.", "The crystal lies 24 meV per atom above another structure of this formula, one built by analogy with a form of Ni₂MnGa, in space group I4/mmm. That structure has a formation energy of −0.505 eV per atom and 12.0 Å³ per atom, and is listed with 4 atoms in its primitive cell. On its own mesh of k-points, that structure's gap is zero in r²SCAN.", "Another structure of this formula, one from the Materials Project in space group Fm-3m, lies 20 meV per atom below the crystal."]}, "run_times": {"relaxation_and_ground_state": ["The learned potential PET-OMat, first guess at the structure, which DFT may not use (4 atoms): 8 s on 4 vCPUs (Intel Xeon).", "r²SCAN single point, 14 runs (spin-polarised): from 5 s (4 atoms, 180 k-points) to 59 s (16 atoms, 196 k-points, light settings) on 4 vCPUs (Intel Xeon), summing to 3.9 min.", "r²SCAN single point, 3 runs (spin-polarised): from 17 s (16 atoms, 192 k-points, light settings) to 56 s (16 atoms, 448 k-points) on 16 vCPUs (Intel Xeon), summing to 90 s.", "r²SCAN relaxation (4 atoms, 768 k-points, spin-polarised, 6 steps): 38 s on 4 vCPUs (Intel Xeon).", "r²SCAN relaxation, 7 runs (spin-polarised): from 8 s (8 atoms, 8×8×8 k-mesh, 6 steps) to 42 s (8 atoms, 864 k-points, 6 steps) on 16 vCPUs, summing to 2.5 min.", "r²SCAN single point with band energies (4 atoms, 4,320 k-points, bands at 371 k-points, spin-polarised): 10 s on 16 vCPUs (Intel Xeon).", "Together these used 86 vCPU-minutes."]}}